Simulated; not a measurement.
{"film": "amorphous InGaZnO₄ of low density (5.24 g/cm³)", "defect": "one H in an oxygen vacancy", "method": "Plane-wave PAW DFT in VASP 6.6.1, with the potentials In_d, Ga_d_GW, Zn, O and H, at 450 eV, in a periodic amorphous cell of about 72 metal atoms, made self-consistent at the one k-point (¼, ¼, ¼). Each run begins with a rough one in PBEsol, which in a charged cell gives a BRMIX warning, as it starts from neutral atoms. Every run is a single point at a structure that r²SCAN relaxed in our DFT code, in a cell that a learned potential had quenched. A defect's structure is a minimum from a search about one site. It needn't be the lowest there, nor its charge the stable one. The cell has one defect for about 100 O, and a uniform background cancels any charge. Its O are matched to the perfect film's by the least movement, which also names any vacant site, and a distance from the defect is from the nearest of that site and its H. r²SCAN and LAK are meta-GGAs, and HSE06 is a screened hybrid. A hyperfine coupling, as ESR or ENDOR sees it, is between the cell's one unpaired electron and a nucleus, with the atoms at rest, scalar relativity and no spin–orbit coupling. It has an isotropic (Fermi contact) part and a dipolar one, and its principal values include both. The core's polarisation is included for O, and left out for the metals. The nuclear g-factors are 5.586 for ¹H, −0.758 for ¹⁷O, 1.231 for ¹¹⁵In, 1.344 for ⁶⁹Ga and 0.350 for ⁶⁷Zn, from PySCF's table. An atom's spin is that within its own sphere, so the atoms' spins add up to less than one, and H's small sphere holds only about 37% of a neutral H atom's. The spread is the share of the atoms over which the spin lies, by the participation ratio of their spins' sizes. The pattern's standard deviation is that in field of all the ESR lines together, resolved splittings included, from the couplings of all the cell's In, Ga and H, taken as those isotopes, over all directions, at a g of 2 and in a much greater field. It isn't one line's width, and where one nucleus gives most of it, ESR may see separate lines. In, Ga and Zn count as bonded to O within 2.65, 2.35 and 2.5 Å, and to H within 2.45, 2.2 and 2.25, and H to O within 1.3.", "film's_making": "The film is modelled by 8 cubic, periodic and stoichiometric cells of 168 atoms, with no surface and no hydrogen of their own. A learned potential cooled each from a melt, at 10 K/ps from 1,900 to 700 K, in a swollen box that it then released, which left it less dense, with wider voids. r²SCAN relaxed the cells to zero pressure, though a cube keeps a shear stress of about 1 GPa, and aged them: it put a vacancy (neutral, and +2) or a proton at each O, or a hydride beside each metal atom, relaxed, undid that and relaxed again, and kept any form that was over 0.04 eV lower with no O–O or metal–metal bond. A wider search can still find lower ones. A sputtered or ALD film isn't made so, and its structure may differ.", "known_errors": "Such a form is almost never the stable one, and many sites have none. Of about 2,100, 99% lay over the mean of the two neighbouring charges in HSE06, and a neutral H atom by 1.7 to 3.2 eV. In eight small radicals in r²SCAN, each element's largest principal values were on average within 3% of those of PySCF with all electrons. In another, whose spin lies in a p orbital of O, r²SCAN's isotropic part there was 50% too large, and HSE06's 4%. At a Zn with spin in its d shell, the core's term that is left out can exceed the isotropic coupling. In six defects' cells in r²SCAN, four k-points moved the largest isotropic coupling by at most 3%, though in three the gap closed, so a larger cell, which wasn't tried, might not hold the electron so. LAK's and HSE06's values are at r²SCAN's structure, and would differ at their own. No second code has repeated a film.", "lab_check": "Against the largest principal values at ten nuclei, of interstitial Zn in ZnSe, H in CaF₂, muonium in MgO and the radicals ZnH, GaO and InO, HSE06's median miss was 5%, with eight within 30%, which passes our bars of 15% and three quarters. r²SCAN's was 5%, and LAK's 6%. But the only Ga and In among them, in GaO and InO, were 46 and 68% too small in HSE06, 30 and 44% in r²SCAN, and 10 and 12% in LAK. We found no measured coupling of a vacancy, or in a film.", "series": "Hyperfine couplings: single H atoms in oxygen vacancies in amorphous InGaZnO₄ of low density (5.24 g/cm³)", "cell": {"name": "cell 3, site 156", "atoms_with_no_defect": "In24 Ga24 Zn24 O96", "side_Å": 13.47, "film's_density_g/cm³": 5.24}, "charge": "0", "hydrogen_is": "H on metal", "metals_about_the_vacant_site_in_the_perfect_film": "Ga2Zn", "atoms_within_4_Å_of_the_defect_or_described_below,_by_their_numbers_in_this_cell,_xyz_in_Å": "the vacant site: -0.33 0.38 -0.05; H 167: 0.00 0.00 0.00; Ga 31: 0.81 -0.86 -1.11; Zn 61: 0.09 0.81 1.62; O 103: -1.82 1.33 1.88; O 152: 1.89 1.54 1.10; Ga 27: -2.93 1.22 0.37; O 127: 0.46 -2.66 -0.87; O 76: -3.06 -0.50 -0.31; O 120: -2.33 2.29 -0.99; O 92: 2.62 -0.40 -1.33; O 73: 0.42 -0.94 -2.88; O 150: 0.07 -2.29 2.22; O 77: 0.94 0.32 3.30; Ga 45: 0.61 -3.38 0.79; O 160: 0.23 3.91 0.37; Ga 40: 1.90 3.28 0.50; In 9: 3.65 0.93 -0.15; In 18: -1.25 4.09 -1.11; In 10: 0.69 0.85 -3.90; In 5: 0.70 -3.31 -3.06; Ga 42: -1.40 1.55 -6.62; In 19: -2.29 1.97 3.82; O 90: -1.12 1.13 -4.87; O 154: 2.40 -0.12 -4.87", "about_this_form": ["A wider search in r²SCAN has since found a lower form at this site and charge."], "electrons": "one more than O²⁻, OH⁻, H⁻ and H₂ need", "spin's_spread": {"r²SCAN": 0.023, "LAK": 0.024, "HSE06": 0.019}, "atom_with_the_most_spin_in_its_sphere": {"r²SCAN": "In 10", "LAK": "In 10", "HSE06": "In 10"}, "nuclei,_which_are_any_H_and_the_atoms_with_the_most_spin_or_contact_density": [{"nucleus": "¹H of atom 167", "neighbours_(and_how_many_O_each_metal_has)": "Ga at 1.62 Å (3 O), Zn at 1.81 Å (3 O); nearest O at 2.68 and 2.83 Å", "spin_in_s,_p_and_d": {"r²SCAN": "0.002 0.000 0.000", "LAK": "0.002 0.000 0.000", "HSE06": "0.001 0.000 0.000"}, "isotropic_coupling_MHz": {"r²SCAN": 6.4, "LAK": 6.7, "HSE06": 5.2}, "principal_values_MHz": {"r²SCAN": [5.4, 5.6, 8.2], "LAK": [5.7, 5.9, 8.5], "HSE06": [4.1, 4.3, 7.1]}}, {"nucleus": "¹¹⁵In of atom 10", "neighbours": "O at 2.08, 2.08 and 2.20 Å; nearest metal Zn at 3.04 Å", "from_the_defect_Å": 4.01, "in_the_perfect_film": "O at 2.05, 2.08, 2.12, 2.14 and 2.30 Å; nearest metal Zn at 3.04 Å", "moved_from_there_Å": 2.64, "spin_in_s,_p_and_d": {"r²SCAN": "0.202 0.090 -0.003", "LAK": "0.207 0.088 -0.007", "HSE06": "0.238 0.087 0.002"}, "isotropic_coupling_MHz": {"r²SCAN": 6471, "LAK": 6561, "HSE06": 6835}, "principal_values_MHz": {"r²SCAN": [6381, 6383, 6650], "LAK": [6467, 6470, 6747], "HSE06": [6740, 6740, 7025]}}, {"nucleus": "¹⁷O of atom 90", "neighbours_(and_how_many_O_each_metal_has)": "Ga at 1.83 Å (5 O), Zn at 1.92 Å (4 O), In at 2.08 Å (3 O)", "from_the_defect_Å": 4.94, "in_the_perfect_film": "Ga at 1.84 Å (5 O), Zn at 1.90 Å (4 O), In at 2.05 Å (5 O)", "moved_from_there_Å": 0.23, "spin_in_s,_p_and_d": {"r²SCAN": "0.008 0.063 0.000", "LAK": "0.008 0.067 0.000", "HSE06": "0.009 0.064 0.000"}, "isotropic_coupling_MHz": {"r²SCAN": -71, "LAK": -72, "HSE06": -76}, "principal_values_MHz": {"r²SCAN": [-58, -59, -96], "LAK": [-60, -61, -96], "HSE06": [-62, -63, -102]}}, {"nucleus": "¹⁷O of atom 154", "neighbours_(and_how_many_O_each_metal_has)": "Zn at 1.98 Å (4 O), Zn at 1.99 Å (4 O), In at 2.20 Å (3 O), In at 2.30 Å (6 O)", "from_the_defect_Å": 5.43, "in_the_perfect_film": "Zn at 1.89 Å (4 O), Zn at 1.94 Å (4 O), In at 2.17 Å (6 O), In at 2.38 Å (5 O)", "moved_from_there_Å": 0.73, "spin_in_s,_p_and_d": {"r²SCAN": "0.008 0.055 0.000", "LAK": "0.008 0.062 0.000", "HSE06": "0.009 0.056 0.000"}, "isotropic_coupling_MHz": {"r²SCAN": -75, "LAK": -76, "HSE06": -80}, "principal_values_MHz": {"r²SCAN": [-64, -64, -97], "LAK": [-66, -66, -98], "HSE06": [-68, -69, -103]}}, {"nucleus": "¹¹⁵In of atom 5", "neighbours": "O at 2.14, 2.15, 2.21, 2.21, 2.30 and 2.40 Å; nearest metal Ga at 3.14 Å", "from_the_defect_Å": 4.56, "in_the_perfect_film": "O at 2.07, 2.10, 2.14, 2.23, 2.36 and 2.64 Å; nearest metal Ga at 3.09 Å", "moved_from_there_Å": 0.36, "spin_in_s,_p_and_d": {"r²SCAN": "0.004 0.002 0.001", "LAK": "0.003 0.002 0.001", "HSE06": "0.004 0.002 0.001"}, "isotropic_coupling_MHz": {"r²SCAN": 110, "LAK": 86, "HSE06": 99}, "principal_values_MHz": {"r²SCAN": [107, 107, 115], "LAK": [83, 83, 91], "HSE06": [96, 97, 104]}}, {"nucleus": "⁶⁹Ga of atom 42", "neighbours": "O at 1.83, 1.89, 1.97, 1.99 and 2.02 Å; nearest metal Ga at 2.81 Å", "from_the_defect_Å": 6.76, "in_the_perfect_film": "O at 1.83, 1.84, 2.00, 2.02 and 2.04 Å; nearest metal Ga at 2.80 Å", "moved_from_there_Å": 0.25, "spin_in_s,_p_and_d": {"r²SCAN": "0.003 0.001 0.001", "LAK": "0.003 0.001 0.000", "HSE06": "0.003 0.001 0.001"}, "isotropic_coupling_MHz": {"r²SCAN": 61.6, "LAK": 53.6, "HSE06": 56.6}, "principal_values_MHz": {"r²SCAN": [59.3, 60.1, 65.3], "LAK": [51.2, 52.2, 57.5], "HSE06": [54.4, 55.0, 60.4]}}, {"nucleus": "¹¹⁵In of atom 19", "neighbours": "O at 2.09, 2.12, 2.20, 2.22 and 2.44 Å; nearest metal In at 3.17 Å", "from_the_defect_Å": 4.61, "in_the_perfect_film": "O at 1.99, 2.11, 2.12 and 2.14 Å; nearest metal In at 3.11 Å", "moved_from_there_Å": 0.26, "spin_in_s,_p_and_d": {"r²SCAN": "0.002 0.000 0.000", "LAK": "0.001 0.000 0.000", "HSE06": "0.001 0.000 0.000"}, "isotropic_coupling_MHz": {"r²SCAN": 55.0, "LAK": 41.9, "HSE06": 29.8}, "principal_values_MHz": {"r²SCAN": [54.7, 54.8, 55.5], "LAK": [41.6, 41.8, 42.4], "HSE06": [29.6, 29.7, 30.3]}}], "ESR_pattern's_standard_deviation_mT": {"whole": {"r²SCAN": 664.3, "LAK": 673.5, "HSE06": 701.6}, "without_the_nucleus_that_adds_most": {"r²SCAN": 15.5, "LAK": 12.0, "HSE06": 12.6}}, "run_times": ["r²SCAN single point with spin, and hyperfine couplings, in VASP (168 atoms): 1,477 s on 16 vCPUs (Intel Xeon).", "LAK single point with spin, and hyperfine couplings, in VASP (168 atoms): 1,913 s on 16 vCPUs (Intel Xeon).", "HSE06 single point with spin, and hyperfine couplings, in VASP (168 atoms): 3,166 s on 32 vCPUs (AMD EPYC)."]}